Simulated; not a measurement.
{"material": "amorphous SiO₂/largely crystalline HfO₂ with an oxide layer of 75% Pr and 25% Ba", "family": "dipole layers between amorphous silica and largely crystalline hafnia", "design": {"dopant": "Ba", "codopant": "Pr", "share": 75}, "added_cations_1e14_per_cm2": {"Ba": 1.81, "Pr": 5.44}, "method": "Learned potentials made this structure. NEP89 quenched the two films, and PET-MAD relaxed them, and then, with every mass set to 25 u, melted the middle of the stack at 5000 K, held it at 3200 K for 4.5 ps, cooled it to 1400 K in 9 ps and then to 100 K, and relaxed it. r²SCAN in our DFT code at 500 eV (PAW, Γ point, dipole correction) then relaxed it for up to 12 steps, towards 0.12 eV/Å. Atoms tagged 0 stayed where the potentials put them, and those tagged 2 moved as one body. The undoped stacks' and crystalline oxides' values were calculated beforehand in our DFT code, with the same PAW files. A threshold shift is the vacuum step of a blank, which is the same stack with a layer of HfO₂, less this stack's. The learned potential is poor for open 4f shells, so it melted La in place of Pr, and only the DFT relaxation tells the two apart. There Pr is trivalent, with its 4f electrons held in the core, so their levels are left out of the gap.", "check_against_measurements": "This method missed its check: for six elements, differences between mean shifts were 0.32 V off, where 0.25 was allowed and predicting no change gives 0.44. That supports a large change's direction, and not its size. The other quantities are unchecked. No measured shift was compared for Ba. No measured shift was compared for Pr.", "limits": "There is no silicon channel, gate metal or fixed charge, and the layer was put at the interface by hand. The potentials have no explicit long-range electrostatics. PET-MAD's energies favour large dipoles more than r²SCAN's do, so it probably exaggerates differences between layers. The slab's free faces can set its gap. The melt's height is fixed by an assumed volume for each oxide, which the added thickness mostly repeats.", "note": "This is one small glass. Its step scatters from glass to glass by 0.6 to 1.2 V, depending on the layer, so only the mean of many is a prediction. A state's shares are as our DFT code divides it among the atoms, and another division would give other shares.", "caution": "Some of these results are doubtful; see the notes after them.", "zero_of_the_shifts": "The blank only adds HfO₂ to HfO₂, which should shift nothing, yet its vacuum step lies 0.26 ± 0.05 V from that of the stack with no layer, for an unknown cause. So the zero of these shifts is unsure by about that much, and those from the blank were mostly more negative than the measured ones.", "threshold_shift_of_all_cells_V": {"mean": -0.905, "standard_error": 0.081, "cells": 128, "mean_from_the_stack_with_no_layer": -0.641}, "r2SCAN": {"vacuum_step_hafnia_less_silica_eV": -0.491, "slab_gap_eV": 4.043, "highest_filled_state_shares": {"O": 0.95, "Si": 0.02, "Hf": 0.01, "Ba": 0.01, "Pr": 0.01}, "lowest_empty_state_shares": {"O": 0.63, "Si": 0.31, "Hf": 0.0, "Ba": 0.0, "Pr": 0.05}, "threshold_shift_V": -0.775, "largest_force_left_eV_per_angstrom": 0.104, "dopants": {"Ba": {"effective_coordination_number": 5.26, "oxygen_bond_angstrom": 2.685, "share_of_its_oxygens_on_Si": 0.25, "share_of_its_oxygens_on_Hf": 0.5}, "Pr": {"effective_coordination_number": 4.5, "oxygen_bond_angstrom": 2.326, "share_of_its_oxygens_on_Si": 0.68, "share_of_its_oxygens_on_Hf": 0.28}}, "Si_O_Si_bridges": 42, "oxygens_on_one_Si": 13, "O_O_bonds": 0}, "structure_from_the_learned_potentials": {"cell_angstrom": [10.5, 10.5, 30.0], "elements": "O O Si O O O O O O Si Si O Si Si Si O O O Si O O O Si O O O Si Si O O Si O O O Si O Si O O Si O O O O O Si O Si O Si Si O O Si Si Si O O O O O Si O O O O Si Si O O O O Hf O O Hf Hf O O Hf O O O Hf O O O O O O O O O Hf O O O Hf Hf O O Hf O Hf O O Hf O Hf O Hf O O O Hf O Hf Hf O O O O O Hf Hf O Hf Hf Hf Hf O O O O O O Hf O O O O Hf O O Ba O O O O O Pr O O Pr O Pr Ba Pr Pr O O Pr O", "tags": "0111101110000010111110111110000101101110001000100110001101101110110101012112212111112221121122221122211112222121211112222211211211111122112222221111111111111111111", "positions_angstrom": [[4.499, 5.243, 8.286], [1.889, 2.952, 10.115], [7.103, 5.276, 11.646], [5.201, 8.702, 12.023], [2.758, 7.701, 11.548], [5.368, 9.921, 8.115], [4.819, 3.068, 11.705], [0.865, 10.006, 9.667], [7.961, 6.598, 11.195], [0.792, 3.009, 8.936], [7.914, 2.068, 6.662], [8.447, 5.785, 8.795], [2.76, 0.124, 5.922], [0.438, 2.083, 6.151], [9.125, 6.51, 10.05], [2.792, 8.955, 5.508], [10.439, 3.479, 12.385], [10.373, 5.76, 10.701], [1.066, 2.693, 13.307], [9.639, 7.932, 9.479], [8.543, 10.247, 10.025], [0.823, 3.657, 5.767], [4.158, 8.178, 10.924], [5.97, 1.108, 10.145], [2.674, 9.153, 13.945], [5.321, 0.693, 12.727], [3.173, 3.133, 11.169], [3.788, 9.513, 8.309], [1.086, 4.467, 8.217], [6.609, 2.054, 5.657], [2.963, 7.455, 6.339], [3.75, 6.954, 15.124], [4.731, 3.863, 6.032], [2.433, 3.443, 12.693], [4.712, 5.45, 9.855], [4.02, 1.155, 5.503], [2.424, 7.75, 14.732], [0.619, 3.236, 14.78], [4.828, 7.037, 10.059], [8.201, 5.135, 7.338], [9.337, 1.757, 5.909], [6.716, 5.608, 6.769], [8.851, 1.534, 11.915], [8.079, 3.522, 7.366], [2.84, 0.066, 7.541], [6.01, 0.874, 8.531], [6.095, 4.903, 10.43], [5.057, 2.26, 6.189], [9.622, 5.495, 6.568], [9.323, 2.955, 11.279], [5.003, 1.494, 11.385], [3.342, 8.028, 7.816], [1.396, 0.926, 5.461], [5.08, 5.308, 6.756], [8.623, 10.456, 11.648], [0.688, 2.716, 16.406], [7.493, 1.018, 7.852], [9.972, 9.488, 11.759], [9.722, 3.111, 17.012], [1.676, 6.366, 6.356], [3.441, 4.789, 10.673], [5.952, 9.716, 13.048], [9.877, 2.897, 9.779], [4.261, 6.503, 5.958], [3.709, 9.438, 9.956], [8.127, 3.97, 11.59], [0.707, 5.04, 6.705], [9.966, 9.401, 10.005], [0.707, 1.94, 7.733], [4.666, 1.499, 15.825], [5.08, 1.998, 7.802], [7.503, 9.847, 12.585], [9.076, 4.717, 23.0], [5.616, 10.235, 20.877], [7.358, 10.292, 18.89], [3.825, 2.13, 24.105], [7.325, 2.131, 24.107], [5.47, 4.136, 17.049], [5.574, 6.079, 24.48], [0.383, 9.777, 16.922], [2.06, 0.227, 20.822], [5.356, 7.502, 20.29], [9.172, 7.492, 20.637], [8.97, 8.924, 19.233], [0.321, 8.853, 22.724], [9.078, 3.275, 24.529], [3.824, 8.852, 22.721], [3.784, 5.237, 18.858], [9.015, 2.255, 20.597], [3.829, 6.131, 22.522], [9.096, 4.951, 20.828], [8.871, 5.919, 15.666], [7.319, 8.851, 22.722], [9.069, 9.965, 23.007], [7.323, 6.133, 22.522], [9.07, 0.831, 24.479], [2.024, 4.896, 20.858], [0.372, 6.394, 20.421], [5.572, 9.969, 23.01], [7.329, 3.602, 22.714], [2.074, 3.272, 24.523], [0.22, 1.004, 20.419], [5.599, 2.255, 20.481], [5.634, 3.806, 18.983], [1.118, 1.154, 16.433], [0.325, 6.133, 22.52], [5.577, 4.719, 22.998], [5.573, 0.834, 24.486], [0.322, 7.376, 24.11], [9.068, 10.191, 20.905], [3.823, 7.377, 24.11], [4.061, 10.26, 18.745], [9.069, 8.521, 24.534], [5.626, 5.002, 20.803], [9.108, 3.649, 19.107], [10.383, 7.984, 18.154], [7.333, 6.308, 20.358], [0.323, 2.129, 24.104], [2.072, 6.077, 24.476], [3.827, 3.601, 22.712], [2.073, 0.83, 24.477], [0.321, 0.882, 22.52], [0.263, 5.208, 18.776], [7.288, 1.193, 20.388], [7.319, 7.376, 24.111], [1.802, 3.792, 16.937], [2.165, 3.948, 18.949], [2.072, 9.964, 23.005], [5.706, 9.058, 19.05], [3.717, 6.378, 20.469], [2.058, 7.441, 20.265], [7.369, 2.507, 18.698], [3.566, 2.585, 19.148], [10.319, 0.013, 18.72], [3.831, 0.882, 22.523], [2.073, 8.52, 24.533], [3.931, 0.953, 20.317], [1.099, 1.15, 13.206], [7.32, 0.882, 22.523], [0.325, 3.602, 22.71], [5.57, 8.524, 24.539], [2.077, 4.716, 22.998], [9.073, 6.079, 24.478], [5.576, 3.277, 24.525], [6.355, 6.961, 15.756], [0.649, 2.672, 19.404], [3.392, 1.388, 11.052], [5.842, 9.384, 14.576], [7.442, 4.977, 18.884], [5.487, 8.8, 17.138], [3.905, 10.011, 16.072], [1.265, 6.724, 14.163], [7.002, 2.886, 14.845], [8.564, 4.18, 14.322], [7.391, 7.716, 18.838], [0.302, 6.249, 16.573], [7.34, 0.892, 16.382], [1.907, 10.054, 11.847], [1.566, 5.826, 12.047], [6.672, 5.379, 13.179], [1.69, 8.367, 16.148], [4.839, 3.483, 15.07], [9.207, 9.646, 16.165]]}, "structure_after_r2SCAN": {"cell_angstrom": [10.5, 10.5, 30.0], "elements": "O O Si O O O O O O Si Si O Si Si Si O O O Si O O O Si O O O Si Si O O Si O O O Si O Si O O Si O O O O O Si O Si O Si Si O O Si Si Si O O O O O Si O O O O Si Si O O O O Hf O O Hf Hf O O Hf O O O Hf O O O O O O O O O Hf O O O Hf Hf O O Hf O Hf O O Hf O Hf O Hf O O O Hf O Hf Hf O O O O O Hf Hf O Hf Hf Hf Hf O O O O O O Hf O O O O Hf O O Ba O O O O O Pr O O Pr O Pr Ba Pr Pr O O Pr O", "tags": "0111101110000010111110111110000101101110001000100110001101101110110101012112212111112221121122221122211112222121211112222211211211111122112222221111111111111111111", "positions_angstrom": [[4.499, 5.243, 8.286], [1.9, 2.945, 10.104], [7.072, 5.307, 11.616], [5.218, 8.76, 11.998], [2.746, 7.76, 11.554], [5.368, 9.921, 8.115], [4.815, 3.111, 11.724], [0.824, 10.012, 9.582], [7.911, 6.638, 11.173], [0.792, 3.009, 8.936], [7.914, 2.068, 6.662], [8.447, 5.785, 8.795], [2.76, 0.124, 5.922], [0.438, 2.083, 6.151], [9.086, 6.58, 10.034], [2.792, 8.955, 5.508], [10.443, 3.583, 12.313], [10.372, 5.907, 10.68], [1.051, 2.772, 13.242], [9.49, 8.017, 9.419], [8.518, 10.34, 10.036], [0.823, 3.657, 5.767], [4.151, 8.218, 10.938], [5.96, 1.15, 10.13], [2.688, 9.299, 13.829], [5.4, 0.75, 12.708], [3.173, 3.17, 11.17], [3.788, 9.513, 8.309], [1.086, 4.467, 8.217], [6.609, 2.054, 5.657], [2.963, 7.455, 6.339], [3.693, 7.045, 14.968], [4.731, 3.863, 6.032], [2.435, 3.524, 12.677], [4.695, 5.482, 9.849], [4.02, 1.155, 5.503], [2.403, 7.901, 14.614], [0.577, 3.368, 14.676], [4.801, 7.065, 10.066], [8.201, 5.135, 7.338], [9.337, 1.757, 5.909], [6.716, 5.608, 6.769], [8.854, 1.591, 11.93], [8.079, 3.522, 7.366], [2.84, 0.066, 7.541], [6.01, 0.874, 8.531], [6.079, 4.914, 10.396], [5.057, 2.26, 6.189], [9.622, 5.495, 6.568], [9.308, 3.0, 11.259], [5.019, 1.537, 11.388], [3.342, 8.028, 7.816], [1.396, 0.926, 5.461], [5.08, 5.308, 6.756], [8.634, 10.508, 11.663], [0.671, 2.934, 16.319], [7.493, 1.018, 7.852], [9.985, 9.541, 11.716], [9.687, 3.303, 16.883], [1.676, 6.366, 6.356], [3.423, 4.823, 10.663], [5.977, 9.754, 13.042], [9.872, 2.91, 9.763], [4.261, 6.503, 5.958], [3.691, 9.466, 9.95], [8.124, 4.027, 11.551], [0.707, 5.04, 6.705], [9.915, 9.456, 9.96], [0.707, 1.94, 7.733], [4.679, 1.624, 15.589], [5.08, 1.998, 7.802], [7.539, 9.856, 12.6], [9.036, 5.021, 22.839], [5.569, 10.526, 20.724], [7.313, 10.54, 18.726], [3.784, 2.435, 23.945], [7.284, 2.436, 23.947], [5.427, 4.369, 16.851], [5.533, 6.384, 24.32], [0.383, 10.01, 16.794], [2.022, 0.499, 20.659], [5.317, 7.779, 20.183], [9.148, 7.778, 20.503], [8.932, 9.194, 19.101], [0.28, 9.158, 22.563], [9.037, 3.579, 24.369], [3.784, 9.157, 22.56], [3.759, 5.514, 18.685], [8.975, 2.532, 20.429], [3.788, 6.436, 22.361], [9.046, 5.236, 20.66], [8.838, 6.08, 15.58], [7.278, 9.156, 22.562], [9.028, 10.27, 22.846], [7.282, 6.437, 22.361], [9.029, 1.136, 24.319], [1.99, 5.189, 20.697], [0.339, 6.682, 20.264], [5.532, 10.274, 22.849], [7.288, 3.907, 22.553], [2.033, 3.577, 24.363], [0.185, 1.28, 20.253], [5.559, 2.534, 20.293], [5.591, 4.066, 18.791], [1.164, 1.393, 16.374], [0.284, 6.438, 22.36], [5.536, 5.024, 22.838], [5.533, 1.139, 24.326], [0.281, 7.68, 23.949], [9.02, 10.482, 20.748], [3.782, 7.682, 23.949], [4.076, 10.586, 18.551], [9.028, 8.825, 24.374], [5.587, 5.277, 20.639], [9.061, 3.908, 18.938], [10.344, 8.251, 18.008], [7.296, 6.561, 20.208], [0.282, 2.434, 23.943], [2.032, 6.382, 24.316], [3.786, 3.906, 22.551], [2.032, 1.135, 24.316], [0.28, 1.187, 22.36], [0.223, 5.484, 18.624], [7.244, 1.467, 20.216], [7.279, 7.681, 23.95], [1.723, 4.089, 16.796], [2.128, 4.24, 18.798], [2.032, 10.269, 22.844], [5.662, 9.306, 18.928], [3.682, 6.649, 20.305], [2.028, 7.718, 20.084], [7.334, 2.768, 18.529], [3.503, 2.869, 19.006], [10.272, 0.274, 18.567], [3.79, 1.187, 22.362], [2.032, 8.824, 24.372], [3.888, 1.236, 20.144], [1.076, 1.236, 13.099], [7.28, 1.187, 22.363], [0.284, 3.907, 22.549], [5.529, 8.828, 24.378], [2.036, 5.021, 22.838], [9.032, 6.384, 24.318], [5.535, 3.581, 24.364], [6.257, 6.954, 15.841], [0.624, 2.948, 19.259], [3.405, 1.42, 11.076], [5.821, 9.44, 14.567], [7.387, 5.252, 18.708], [5.311, 8.825, 17.093], [3.88, 10.134, 15.936], [1.196, 6.908, 14.068], [7.108, 2.977, 14.697], [8.65, 4.359, 14.223], [7.36, 7.978, 18.714], [0.285, 6.511, 16.467], [7.298, 1.038, 16.217], [1.88, 10.114, 11.746], [1.571, 5.881, 12.044], [6.603, 5.381, 13.138], [1.706, 8.57, 16.032], [4.972, 3.602, 14.784], [9.266, 9.916, 15.944]]}, "notes_on_the_results": {"known_limit": "Where our DFT code holds a lanthanide's 4f shell in the core, it uses pslibrary's PAW files with an added f projector. That projector was set by agreement with VASP, so a repeat in VASP isn't wholly independent. "}, "run_times": ["melt and quench of 2 cells with the learned potential PET-MAD, 64 runs (163 atoms): 4,009 to 5,451 s each on 4 vCPUs (AMD EPYC).", "r²SCAN relaxation in our DFT code, 128 runs (163 atoms): 138 to 1,197 s each on 16 vCPUs (AMD EPYC, Intel Xeon).", "HSE06 single point in our DFT code, 4 runs (163 atoms): 580 to 788 s each on 16 vCPUs (AMD EPYC)."]}